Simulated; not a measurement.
{"formula": "VSiO(PO4)2", "space_group": "P4/ncc", "property": "vacancy", "of": {"defect": "Si vacancy", "charge": 0}, "method": {"name": "r²SCAN+U (U = 1 eV on V) supercell, relaxed in a fixed cell", "program": "dft", "known_error": ""}, "notes": ["It is in an antiferromagnetic supercell of 104 atoms that repeats every 11.9 Å.", "In the compound the chemical potential of Si is at most its element's, and wherever it is lower, the vacancy costs less by as much.", "Only the neutral defect was calculated, though in a crystal with a gap a charged one may cost less.", "The remaining notes are on the crystal's structure and ground state.", "r²SCAN+U can choose the wrong magnetic order, or give one to a crystal that really has none.", "A U can give moments to a compound with one d electron that really has none, as it does the metal SrVO₃, and VO₂, whose ions really pair."], "caution": "The crystal's structure or ground state is in some doubt; see the notes after the results.", "values": {"formation_energy_with_its_atom_put_in_its_element_eV": 11.85, "element_as": "Si (space group Fd-3m)", "change_of_net_moment_muB": 0.0}, "structure": {"origin_choice": 2, "cell": {"a": 8.739, "c": 8.151}, "sites": [["V", "4c", 0.25, 0.25, 0.1445], ["Si", "4b", 0.75, 0.25, 0], ["P", "8f", 0.0706, 0.9294, 0.25], ["O", "4c", 0.25, 0.25, 0.4489], ["O", "16g", 0.0886, 0.0963, 0.6902], ["O", "16g", 0.1094, 0.6905, 0.6115]], "relaxed_in": "r²SCAN+U (U = 1 eV on V)", "starting_structure": "a measured one from the Crystallography Open Database"}, "ground_state": {"method": "r²SCAN+U", "program": "dft", "energy_above_hull_meV_per_atom": 6, "magnetic_order": "antiferromagnetic", "kind_of_order_is_decided_in_this_method": false}, "notes_on_the_results": {"notes": ["Relaxing moves the nearest atoms: 4 O by 0.24 Å outwards.", "The crystal's gap in r²SCAN+U is 2.61 eV, and the vacancy leaves 8.0 empty states in it, about 1.2 eV above the valence band, and 8.0 empty states in it, about 2.2 eV above the valence band. Further empty levels lie down to about 0.3 eV under the conduction band, and its filled levels lie up to about 0.2 eV above the valence band.", "If Si's charge in the crystal is +4, as was assumed, its vacancy leaves four holes. A U can hold them on single atoms, so relaxations were started with them on chosen atoms, and with none chosen. In the lowest, they go mainly to 4 V at 4.5 Å from the empty site. The moment within those atoms' spheres is 0.0 μB, against 0.7 in the crystal. Of the two starts, one ended in that state. The start with none chosen ended with them on 2 V at 4.5 Å and 2 V at 5.2 Å, 0.18 eV higher, and with a net moment of 4.0 μB in the cell against the lowest's 0.0. No start put a lone hole on a single anion. Other placements may be lower.", "A learned potential (PET-OMat) gave DFT its first guess. It also pushed the atoms around this vacancy to look for other minima, and the lowest that it reached in that way led DFT to the same energy as another starting structure. Four further starting structures for DFT had a new bond or two between the vacancy's anions, or one anion moved into the empty site. Those gave no clearly lower form. Also relaxed: the same site from a starting structure with bonded anions, 0.18 eV higher (its largest move is O's 0.33 Å and its highest filled level lies about 0.3 eV above the valence band); the same site from a starting structure with bonded anions, 0.81 eV higher (its largest move is O's 0.75 Å and its shortest new contact is O–O at 1.50 Å); the same site from a starting structure with an anion in the empty site, 1.23 eV higher (its largest move is O's 0.97 Å and its shortest new contact is O–O at 1.48 Å).", "The remaining notes are on the crystal's structure and ground state.", "The magnetic order is undecided, since the lowest states are too close to rank with confidence.", "The gap depends on the order: in r²SCAN+U and on the same k-points, another state, with a net moment of 1.0 μB per formula unit, has a gap that is 0.11 eV narrower."]}, "run_times": {"this_property": ["The learned potential PET-OMat, relaxations of a supercell with a vacancy (103 atoms, 1 defect position): 4.0 min on 16 vCPUs (AMD EPYC).", "r²SCAN+U relaxation in a fixed cell, 13 runs (2×2×2 k-mesh, spin-polarised): from 88 s (104 atoms, 6 steps) to 18 min (103 atoms, 20 steps) on 16 vCPUs, summing to 82 min.", "r²SCAN+U single point, 4 runs (spin-polarised): from 12 s (52 atoms, 16 k-points) to 89 s (103 atoms, 16 k-points) on 16 vCPUs (AMD EPYC), summing to 3.4 min.", "Together these used 24 vCPU-hours.", "Its runs, timed or not, include those on the perfect crystal, but not any shared ones behind its element's energy."]}}